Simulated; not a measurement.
{"formula": "Ga2GeS4", "space_group": "Cccm", "property": "refractive index and optical absorption", "method": {"name": "r²SCAN by independent particles, moved to HSE06's gap, without excitons, local fields, phonons or spin–orbit coupling", "program": "dft", "known_error": "In our tests on 54 crystals with direct gaps over 1.2 eV, it missed the refractive index measured below the gap by 3% on average, while Abbe numbers were about a quarter too high, and absorption near the edge was often only half the measured."}, "notes": ["The onsets share the error of HSE06's gap. In our tests on 150 semiconductors to which it gave 1 to 4 eV, HSE06 missed the measured gap by 0.3 eV on average, and was up to about 1 eV too narrow in ionic ones.", "Coordinates of k are in the reciprocal axes of the conventional cell.", "The remaining notes are on the crystal's structure and ground state.", "The gap in r²SCAN is typically 20 to 30% too narrow, by our tests."], "caution": "The crystal's structure or ground state is in some doubt; see the notes after the results.", "values": {"refractive_index_at_long_wavelengths": 2.85, "electronic_permittivity": 8.1, "refractive_index_at_589_nm": 3.14, "refractive_index_at_589_nm_by_polarisation": {"along a": 3.05, "along b": 3.2, "along c": 3.16}, "birefringence_at_long_wavelengths": 0.056, "birefringence_at_589_nm": 0.149, "abbe_number": 7.3, "onset_of_direct_absorption_at_1_per_μm_eV": 2.98, "onset_above_band_gap_eV": 0.2, "onset_of_direct_absorption_at_10_per_μm_eV": 3.1, "direct_absorption_at_589_nm_per_μm": 0, "efficiency_of_an_ideal_solar_cell_0.5_μm_thick_by_direct_absorption_percent": 4.7}, "structure": {"cell": {"a": 6.009, "b": 9.912, "c": 9.918}, "sites": [["Ge", "4a", 0, 0, 0.25], ["Ga", "8l", 0.002, 0.2682, 0], ["S", "8k", 0.25, 0.25, 0.1741], ["S", "8l", 0.2237, 0.9224, 0]], "relaxed_in": "r²SCAN", "starting_structure": "a guess, made by putting other elements into a known structure and scaling its cell"}, "ground_state": {"method": "r²SCAN", "program": "dft", "energy_above_hull_meV_per_atom": 135, "magnetic_order": "none"}, "notes_on_the_results": {"notes": ["Every transition is moved up by 0.52 eV, which makes the least direct gap 2.89 eV, as in HSE06. The band gap in HSE06 is 2.78 eV, and without phonons nothing is absorbed between the two.", "The transition across r²SCAN's least direct gap, at a point near k = (0.15, 1, 0), is forbidden or nearly so: its Kane energy 2|p|²/m is under 0.01 eV. The first transition at that point whose mean Kane energy is 1 eV or more lies 0.31 eV higher.", "Some polarisation reaches 1 per μm at 2.94 eV, and at 3.11 eV all of them do, a spread of 0.17 eV. By axis, it is first reached at 3.11 eV along a, 3.08 eV along b and 2.94 eV along c.", "Up to 10 eV, the mean ε₂, smoothed, has a peak of 13 at 4.1 eV.", "Sunlight (AM1.5G) offers 3.2 mA/cm² above the band gap of 2.78 eV, of which a film 500 nm thick on a mirror, with no reflection at its front, absorbs 2.1 by direct transitions. With only the radiative loss of a perfect absorber with that gap, a film's efficiency would be 4.7%.", "The remaining notes are on the crystal's structure and ground state.", "The crystal's relaxation moved far from the starting structure."]}, "run_times": {"this_property": ["HSE06 single point with band energies (14 atoms, 32 k-points, bands at 6 k-points): 26 s on 16 vCPUs (AMD EPYC).", "r²SCAN single point with independent-particle optics, 2 runs (14 atoms, 75 k-points): 22 s (1 k-point for the optics, 24 empty bands) and 6.5 min (57 empty bands) on 4 vCPUs (AMD EPYC).", "Together these used 34 vCPU-minutes."]}}